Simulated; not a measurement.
{"formula": "CsSmGeSe4", "space_group": "P2_12_12_1", "property": "relaxed structure and ground state", "method": {"name": "PBE0", "program": "our DFT code", "in_general": "The crystal is relaxed with density functional theory in our DFT code, a plane-wave PAW code, using PBE0, a hybrid functional with a quarter of exact exchange, with spin. DFT starts from a learned potential's guess (PET-MAD or PET-OMat) where that lies near the starting structure, and from the starting structure too where the guess goes far. A few collinear magnetic orders are tried wherever a moment survives, and the relaxation keeps the starting symmetry unless such an order lowers it. All this is at 0 K, for perfectly ordered crystals, without zero-point energy, spin–orbit coupling, a Hubbard U or long-range dispersion forces. Here r²SCAN relaxes each crystal first and searches its magnetic orders. PBE0 then relaxes it again on a coarser k-mesh, and its energy is corrected to the usual mesh by the change that r²SCAN shows between the two. In HSE06, where we tested it, that leaves an error of about 2 meV per atom in an insulator, and up to 20 in a metal. Where both functionals give a crystal no moments and a gap of over 0.15 eV, and r²SCAN shows that the coarser mesh displaces its structure, that is corrected in the same way.", "caveats": ["Sm's empty 4f level may really lie below the conduction band, and narrow the gap.", "PBE0 is meant for wide gaps. In our tests, those that it put under 5 eV were 0.5 eV too wide on average, though ZnO's and AgCl's were a little too narrow.", "Holding 4f in the core can leave false steps in formation energy against La and Lu, which keep it in the valence. We haven't measured them in PBE0. A frozen 4f shell overstates the lanthanides' contraction. In our r²SCAN tests against measured cells, insulators' volumes were typically 2% too large with Pr or Nd and 1 to 2% too small with Dy to Tm, against 0.5% too large with Y, La or Lu.", "Our PAW files hold the 4f electrons of Sm in the core, as those of a trivalent ion, so its 4f moments and levels are left out unless a method treats that shell by name."]}, "notes": ["Sm is calculated as trivalent, with its 4f electrons held in the core, so their moment and levels are left out. Its PAW file is pslibrary's, regenerated by Quantum ESPRESSO 7.5's atomic code with an added f projector that was set by agreement with VASP."], "values": {"volume_Å3_per_atom": 32.54, "density_g_per_cm3": 4.9, "band_gap_eV": 3.33, "least_direct_gap_eV": 3.33, "magnetic_order_without_4f_moments": "none"}, "structure": {"cell": {"a": 6.836, "b": 7.133, "c": 18.684}, "sites": [["Cs", "4a", -0.0204, 0.0048, 0.0315], ["Sm", "4a", 0.2077, 0.5198, 0.7269], ["Ge", "4a", 0.2099, 0.016, 0.3323], ["Se", "4a", 0.0575, 0.7464, 0.8539], ["Se", "4a", 0.0608, 0.5127, 0.0921], ["Se", "4a", 0.0976, 0.256, 0.8455], ["Se", "4a", 0.0989, 0.086, 0.2165]], "relaxed_in": "PBE0", "starting_structure": "a measured one from the Crystallography Open Database", "before_relaxation": {"space_group": "P2_12_12_1", "cell": {"a": 6.707, "b": 7.067, "c": 18.334}, "sites": [["Cs", "4a", 0.007, 0.0073, 0.0307], ["Sm", "4a", 0.2068, 0.5184, 0.7265], ["Ge", "4a", 0.2108, 0.0177, 0.3356], ["Se", "4a", 0.0556, 0.7395, 0.8564], ["Se", "4a", 0.0641, 0.5145, 0.0879], ["Se", "4a", 0.0958, 0.2576, 0.8492], ["Se", "4a", 0.1034, 0.0794, 0.2161]]}}, "measured": ["Measured at 298 K: a = 6.707 Å, b = 7.067 Å and c = 18.334 Å (Martin and Dorhout, Inorganic Chemistry, 2003; COD 4310304). The relaxed volume is 4.8% larger. In the measured cell, the relaxed fractional coordinates put every atom within 0.19 Å of its measured place. One Cs atom's nearest Ge in the measured crystal lies at 4.05 Å, and in the relaxed one those two lie 4.29 Å apart. Either the calculation or the measurement may be at fault, since published coordinates are often much less sure than the cell."], "notes_on_the_results": {"notes": ["Relaxed CsSmGeSe₄: space group P2_12_12_1, 28 atoms in the primitive cell, 32.54 Å³ per atom, 4.90 g/cm³", "Neighbours: Cs has 8 Se at 3.60 to 4.01 Å [1 more Se at 4.60 Å]. Sm has 7 Se at 2.97 to 3.11 Å. Ge has 4 Se (1 at 2.33, 1 at 2.35 and 2 at 2.36 Å) [GeSe₄ tetrahedron, angles 101 to 117°]. Se1 and Se3 have 1 Ge at 2.36 Å, 2 Sm at 3.00 to 3.06 Å and 2 Cs at 3.83 to 4.01 Å. Se2 has 1 Ge at 2.33 Å, 1 Sm at 2.98 Å and 3 Cs (1 at 3.68, 1 at 3.73 and 1 at 3.84 Å). Se4 has 1 Ge at 2.35 Å, 2 Sm at 2.97 and 3.11 Å and 1 Cs at 3.60 Å. The shortest Sm–Ge distance is 3.59 Å.", "DFT ends in this structure both from the starting structure and from a learned potential's guess. Those two relaxations were in r²SCAN, from whose result PBE0 went on.", "Formation energy: −1.347 eV per atom, from bcc Cs (space group Im-3m), rhombohedral Sm (space group R-3m), Ge (space group Fd-3m) and trigonal Se (space group P3_121).", "Holding 4f in the core can leave false steps in formation energy against La and Lu, which keep it in the valence. We haven't measured them in PBE0. A frozen 4f shell overstates the lanthanides' contraction. In our r²SCAN tests against measured cells, insulators' volumes were typically 2% too large with Pr or Nd and 1 to 2% too small with Dy to Tm, against 0.5% too large with Y, La or Lu. Sm's empty 4f level may really lie below the conduction band, and narrow the gap.", "Magnetism: no moments. Sm's 4f moment is left out, since its 4f electrons are held in the core.", "r²SCAN had relaxed the crystal to 32.16 Å³ per atom.", "Band gap (PBE0): 3.33 eV, direct, at Γ. On this structure r²SCAN's gap is 2.13 eV, and direct. PBE0 is meant for wide gaps. In our tests, those that it put under 5 eV were 0.5 eV too wide on average, though ZnO's and AgCl's were a little too narrow."]}, "run_times": {"this_calculation": ["The learned potential PET-OMat, first guess at the structure, which DFT may not use (28 atoms): 8 s on 4 vCPUs (AMD EPYC).", "Our DFT code, r²SCAN single point, 3 runs (28 atoms): from 29 s (9 k-points) to 80 s (12 k-points, spin-polarised) on 4 vCPUs, summing to 3.1 min.", "Our DFT code, r²SCAN single point, 2 runs (28 atoms, 50 k-points): 26 to 41 s each on 16 vCPUs.", "Our DFT code, r²SCAN relaxation, 2 runs (28 atoms): 14 s (8 k-points, 5 steps) and 51 s (12 k-points, 7 steps) on 16 vCPUs.", "Our DFT code, PBE0 relaxation (28 atoms, 9 k-points, 7 steps): 9.2 min on 32 vCPUs (AMD EPYC).", "Our DFT code, r²SCAN single point with band energies (28 atoms, 12 k-points, bands at 33 k-points): 58 s on 16 vCPUs (Intel Xeon).", "Our DFT code, r²SCAN single point with band energies (28 atoms, 12 k-points, bands at 4 k-points): 50 s on 4 vCPUs (Intel Xeon).", "Our DFT code, PBE0 single point (28 atoms, 12 k-points): 2.7 min on 32 vCPUs (AMD EPYC).", "Together these used 7.5 vCPU-hours."]}}